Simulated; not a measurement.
{"formula": "K2HoYSe4", "space_group": "P2/m", "property": "electric field gradients and quadrupole couplings", "method": {"name": "r²SCAN+rVV10", "program": "our DFT code", "known_error": "In our tests on 74 crystals, 83 quadrupole couplings of various elements lay typically 10% from the measured ones, and within 25% four times in five, though small ones can be far off."}, "notes": ["The gradients are for atoms at rest. Vzz is the tensor's principal value of largest size. A coupling is the size of eQVzz/h, for the isotope's tabulated quadrupole moment Q (Stone, IAEA, INDC(NDS)-0833, 2021). A site's number counts its element's sites in the structure's order.", "Any hyperfine field from the 4f moments of Ho is left out.", "The remaining notes are on the crystal's structure and ground state.", "Ho is calculated as trivalent, with its 4f electrons held in the core, so their moment and levels are left out. Its PAW file is pslibrary's, regenerated with an added f projector that was set by agreement with VASP.", "The gap in r²SCAN+rVV10 is usually too narrow, but the 4f levels that are left out, above all Pr's and Tb's, can really lie inside a wide gap, and make the real one narrower still."], "structure": {"cell": {"a": 7.21, "b": 4.161, "c": 7.926, "beta": 107.66}, "sites": [["K", "1a", 0, 0, 0], ["K", "1e", 0.5, 0.5, 0], ["Ho", "1f", 0, 0.5, 0.5], ["Y", "1g", 0.5, 0, 0.5], ["Se", "2m", 0.2342, 0, 0.707], ["Se", "2n", 0.2624, 0.5, 0.2923]], "relaxed_in": "r²SCAN+rVV10", "starting_structure": "a calculated one from the Alexandria database"}, "values": {"sites": {"K1": {"Vzz_1e21_V_per_m2": -1.5, "asymmetry": 0.02, "Vzz_axis": "at 47° to its shortest bond (to Se)", "isotope": "39K", "quadrupole_coupling_size_MHz": 2.18, "highest_NQR_line_MHz": 1.09}, "K2": {"Vzz_1e21_V_per_m2": -1.47, "asymmetry": 0.01, "Vzz_axis": "at 47° to its shortest bond (to Se)", "isotope": "39K", "quadrupole_coupling_size_MHz": 2.14, "highest_NQR_line_MHz": 1.07}, "Ho": {"Vzz_1e21_V_per_m2": null}, "Y": {"Vzz_1e21_V_per_m2": 1.12, "asymmetry": 0.11}, "Se1": {"Vzz_1e21_V_per_m2": -0.24, "asymmetry": 0.61}, "Se2": {"Vzz_1e21_V_per_m2": 0.137, "asymmetry": 0.13}}}, "ground_state": {"method": "r²SCAN+rVV10", "program": "our DFT code", "energy_above_hull_meV_per_atom": 0, "magnetic_order_without_4f_moments": "none"}, "notes_on_the_results": {"notes": ["In 10²¹ V/m², Vzz comes out as +2.1 (asymmetry 0.08) at Ho. That isn't given as a value, since the 4f electrons are frozen as a round shell, which leaves out their own gradient."]}, "run_times": {"this_property": ["Our DFT code, r²SCAN+rVV10 single point with electric field gradients (8 atoms, 168 k-points): 25 s on 4 vCPUs (Intel Xeon)."]}}